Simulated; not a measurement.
{"formula": "BaTiOF4", "space_group": "Pbcm", "property": "quasiparticle band gap", "method": {"name": "G₀W₀ from r²SCAN with the DFT code's correction for the incomplete basis, without phonons or spin–orbit coupling, but for the values that name the coupling", "program": "The DFT code, with the basis correction from", "known_error": "In our tests on 28 compounds of Ti, V or Cr, G₀W₀ from r²SCAN with the basis correction and the self-energy's diagonal alone missed 9 measured band gaps by 0.3 eV on average (by 6% in the median) and by 0.9 at worst, and was too wide in 7 and too narrow in 2. It lay from 0.27 eV below to 2.61 eV above the 19 measured optical gaps, which excitons can lower, and differed from them by 32% in the median. Spin–orbit coupling was included in 24 of those tests."}, "notes": ["For the gap with spin–orbit coupling, each band edge is moved as the coupling moves it in r²SCAN.", "Excitons absorb light below this gap: by some tens of meV in a covalent semiconductor, by up to several tenths of an eV in an oxide, and by 1 to 4 eV where molecular ions or separate groups, such as NO₂⁻ or VO₄³⁻, hold them.", "Coordinates of k are in the reciprocal axes of the conventional cell."], "caution": "Some of these results are doubtful; see the notes after them.", "structure": {"cell": {"a": 5.152, "b": 13.741, "c": 5.532}, "sites": [["Ba", "4d", 0.2415, 0.0932, 0.25], ["Ti", "4d", 0.186, 0.8232, 0.25], ["O", "4c", 0.9533, 0.25, 0], ["F", "4d", 0.1023, 0.4134, 0.25], ["F", "4d", 0.4905, 0.2647, 0.25], ["F", "8e", 0.3188, 0.5816, 0.5126]], "relaxed_in": "r²SCAN", "starting_structure": "a measured one from the Crystallography Open Database"}, "values": {"band_gap_eV": 6.0, "gap_type": "direct, or nearly so", "valence_top_at": "zone-boundary point k = (0, 0.5, 0)", "conduction_bottom_at": "zone-boundary point k = (0, 0.5, 0)", "least_direct_gap_eV": 6.0, "numerical_error_eV": 0.25, "quasiparticle_weight_at_valence_top": 0.75, "quasiparticle_weight_at_conduction_bottom": 0.75, "gap_between_the_same_states_in_r²SCAN_eV": 3.94, "gap_between_the_same_states_with_bare_exchange_eV": 16.8, "band_gap_with_spin_orbit_eV": 6.0, "least_direct_gap_with_spin_orbit_eV": 6.0}, "ground_state": {"method": "r²SCAN", "program": "dft", "energy_above_hull_meV_per_atom": 0, "band_gap_eV": 3.93, "magnetic_order": "none"}, "notes_on_the_results": {"notes": ["Other k-points, in another valley or along a flat band, lie so near an edge in energy that whether the gap is direct is too close to tell. Taken at face value, the valence band is about as high at a point near k = (0.1, 0, 0) as at the zone-boundary point k = (0, 0.5, 0), and the conduction band is 0.01 eV higher at the zone-boundary point k = (0.5, 0, 0) than at the zone-boundary point k = (0, 0.5, 0).", "In r²SCAN the valence-band top is at a point near k = (0.15, 0, 0), where G₀W₀'s band is too near its own top to tell which is higher.", "In r²SCAN the conduction-band bottom is at a point near k = (0.15, 0, 0), where G₀W₀'s band is too near its own bottom to tell which is lower.", "On 18 k-points, with the screening and the empty bands cut off at 100 eV, G₀W₀'s gap is an unconverged 6.22 eV between the final edge states. Extrapolating the mesh, from 9 and 18 points, changes that by −0.03 eV. The DFT code's own correction for the incomplete basis, taken from two further runs on that finer mesh, one without it and one with it and with the program's own choice of bands and screening cutoff, changes it by −0.19 eV. An edge lies between the mesh's points, where the correction is interpolated. The numerical error is about ±0.25 eV, mostly from the basis. The basis's share of that error isn't measured for this crystal, but is taken as 40% of the correction, and at least 0.25 eV.", "The compact d levels of Ti converge very slowly with the basis in GW, so where they form a band edge, the gap rests on the DFT code's correction for that basis, and may be off by a few tenths of an eV. Its accuracy isn't established for Ti, where the error may be larger.", "Spin–orbit coupling changes r²SCAN's gap by under 0.02 eV.", "As is usual, this G₀W₀ takes only the self-energy's diagonal, and linearises the quasiparticle equation. The weights Z are from the runs without the basis correction.", "The DFT code gives the quasiparticle levels and their correction for the basis, and our own scripts extrapolate them in k-points and interpolate them onto a denser mesh of k-points."]}, "run_times": {"this_property": ["G₀W₀@r²SCAN quasiparticle energies with their ground state, 2 runs (28 atoms, 1,001 bands, 100 eV screening cutoff): 34 s (9 k-points) and 94 s (18 k-points) on 16 vCPUs (Intel Xeon).", "r²SCAN single point with band energies, 2 runs (28 atoms, 24 k-points): 25 s (bands at 2 k-points) and 43 s (bands at 6 k-points) on 4 vCPUs (Intel Xeon).", "G₀W₀@r²SCAN quasiparticle energies without the basis correction, with their ground state (28 atoms, 18 k-points, 1,001 bands, 100 eV screening cutoff): 1.8 min on 4 vCPUs (Intel Xeon).", "G₀W₀@r²SCAN quasiparticle energies with the basis correction, with their ground state (28 atoms, 18 k-points, 651 bands, 100 eV screening cutoff): 1.7 min on 4 vCPUs (Intel Xeon).", "r²SCAN+SOC single point with band energies (28 atoms, 24 k-points, with a search for the band edges over many further k-points): 42 s on 16 vCPUs (Intel Xeon).", "Together these used 64 vCPU-minutes."]}}